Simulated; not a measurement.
{"fragment": "Sc(CH3)I2", "formula": "ScCH3I2", "face": "Al₃Sc(111)", "about": "Part of a network of reactions for the thermal atomic layer deposition of Al3Sc on itself. The slab was cut from the crystal at rev-vdW-DF2's lattice (a = 4.094 Å), and is 7.3 Å thick, with its lowest 50% of atoms held and Al and Sc outermost. In rev-vdW-DF2 it had the lowest surface energy of 9 endings of 5 low-index faces that aren't polar, each in its smallest cell, at chemical potentials midway between those of the film's equilibria with its two neighbouring solids. In rev-vdW-DF2's tests of this slab with Cl, CO and an adatom, a finer k-mesh than the energies' moved an energy of adsorption by up to 0.03 eV (2.3%), a wider cell (where the site was the same) by 0.04 eV (2.8%), and more held layers by 0.11 eV (7.6%), where the percentages are of those energies' mean size.", "method": "Plane-wave PAW DFT. rev-vdW-DF2 made the structures and vibrations, from starts that learned potentials proposed, and r²SCAN+rVV10, optB88-vdW and RPBE are single points on those structures. optB88-vdW is close kin to rev-vdW-DF2, so their agreement shows little, and RPBE has no dispersion, so it binds large fragments too weakly. A star marks what is adsorbed. Each fragment is alone in its cell on a clean face, where a film that grows is crowded and rough. Energies are electronic, with no zero-point energy unless they say so. The slab is Al48Sc16, with its lowest 32 atoms held, in a cell of 1.16 nm² by 22.5 Å, with a dipole correction. Its k-mesh is 2×2 shifted for structures and 3×3 shifted for energies, which are extrapolated from a Gaussian smearing of 0.2 eV. Each energy had a search for lower electronic states. rev-vdW-DF2's also tested for a magnet, and the other methods have spin only where it found one. Free molecules and solids were relaxed in rev-vdW-DF2 too, in cells and meshes of their own, and each method has one cutoff for them and the slab. Atoms count as bonded within 1.22 times the sum of their covalent radii plus 0.1 Å, and hollows of different stacking aren't told apart. Wavenumbers are with the slab held still, so by the reduced mass the stretch of a bond to one of its atoms is too low, by up to about half where that atom is much the lighter.", "search": "The learned potential PET-MAD relaxed 112 starts, which were made by docking it at random sites. It then tried 64 changes to the lowest. Another learned potential relaxed 144 more starts. DFT relaxed 4 of the proposed structures.", "known_errors": ["Against 9 binding energies of H, O and small molecules on Ru, Rh and Ir, derived from measurements, the mean absolute error was 0.33 eV (29% of the mean size) in rev-vdW-DF2, 0.49 (43%) in r²SCAN+rVV10, 0.33 (29%) in optB88-vdW and 0.29 (25%) in RPBE. In rev-vdW-DF2, all of them were too strong. RPBE's error is mostly that of NH₃ and two alkanes, which it binds too weakly or not at all. In rev-vdW-DF2, 7 differences between them of over 0.2 eV (0.61 on average) were 25% off, and 100% had the right sign. So rev-vdW-DF2 missed our pass mark (0.2 eV and 25%, with differences under 50% off and 85% right in sign). Trends between faces are barely tested. No measured case had a halogen, a precursor or a large ligand, or was on Mo or a compound.", "In all 26 whole reactions that were checked against tabulated enthalpies (of metal halides, carbonyls and RuO₄), all four methods put the way from the gaseous precursor to the film too far uphill, by a mean 1.6 to 1.9 eV a molecule (47% to 57% of the mean size). Their spread doesn't show this error, and how it's shared among the steps is unknown.", "A random 75 early fragments were searched again, about three times as hard and from another seed. In rev-vdW-DF2 that found a state over 0.1 eV lower (3% of a mean formation energy) in 6 of them, by at most 0.8 eV. The larger ones among them had had about 50 to 65 starts on PET-MAD, where later ones have 112."], "first_starts_that_became_something_else_on_PET-MAD": {"ScI2* + CH3*": 4}, "formation_energy_eV": {"reaction": "Sc(solid) + CH4(g) + 2 HI(g) → Sc(CH3)I2* + 1.5 H2(g)", "rev-vdW-DF2": -4.95, "r²SCAN+rVV10": -5.27, "optB88-vdW": -5.16, "RPBE": -3.7, "range": "1.57 eV, 33% of their mean size (0.32 eV without RPBE)", "signs": "agree"}, "in_rev-vdW-DF2": {"bonded": "Sc to 3 Al and 1 Sc; C to 1 Sc; I to 1 Sc (×2)", "bonds_to_the_slab_Å": {"Sc1–Al(s)": [2.81, 2.81, 2.93], "Sc1–Sc(s)": [3.47], "C2–Sc(s)": [2.51], "I6–Sc(s)": [2.97], "I7–Sc(s)": [2.97]}, "own_bonds_Å": {"Sc1–C2": 2.25, "C2–H3": 1.11, "C2–H4": 1.11, "C2–H5": 1.11, "Sc1–I6": 2.88, "Sc1–I7": 2.88}, "bader_charge_e": -0.44, "bader_charges_e": {"Sc1": 1.46, "C2": -0.59, "H3": -0.02, "H4": -0.01, "H5": -0.01, "I6": -0.64, "I7": -0.64}, "work_function_eV": {"clean": 4.43, "with_it": 4.52}, "d_band_centre_of_the_bonded_atoms_when_clean_eV": 1.95, "largest_move_of_a_slab_atom_Å": 0.33, "wavenumbers_cm-1": "25 28 52 64 78 83 109 134 201 211 227 260 331 444 511 1161 1344 1389 2812 2873 2896", "poses_and_their_eV_above_it_on_the_structures_mesh": [["Sc to 3 Al and 1 Sc; C to 1 Sc; I to 1 Sc (×2)", 0.0], ["Sc to 3 Al; C to 1 Al and 1 Sc; H to 1 Sc; I to 1 Sc (×2)", 0.39]], "structure_Å": "Sc1 0.00 0.00 1.93; C2 -1.89 -1.09 2.49; H3 -2.85 -1.65 2.39; H4 -1.26 -1.76 3.12; H5 -2.16 -0.21 3.11; I6 2.35 -1.33 2.92; I7 0.03 2.70 2.92; Sc(s) -2.55 -1.47 0.10; Al(s) 0.24 -1.73 -0.28; Al(s) -1.38 1.08 -0.27; Al(s) 1.78 1.03 -0.16; Sc(s) 3.07 -1.52 0.04; Sc(s) 0.22 3.42 0.04"}, "run_times": ["a search for a fragment's poses with the learned potential PET-MAD (71 atoms): 546 s on 16 vCPUs (AMD EPYC).", "relaxations with a learned potential, and not DFT (71 atoms): 15 s on one shared H100.", "rev-vdW-DF2 relaxation of a slab, 5 runs (64 to 71 atoms): 17 to 125 s each on 16 vCPUs (AMD EPYC).", "rev-vdW-DF2 single point on a slab, with a search for lower electronic states, 3 runs (64 to 71 atoms): 12 to 243 s each on 16 vCPUs (AMD EPYC).", "r²SCAN+rVV10 single point on a slab, with a search for lower electronic states, 2 runs (64 to 71 atoms): 69 to 99 s each on 16 vCPUs (AMD EPYC).", "optB88-vdW single point on a slab, with a search for lower electronic states, 2 runs (64 to 71 atoms): 29 to 40 s each on 16 vCPUs (AMD EPYC).", "RPBE single point on a slab, with a search for lower electronic states, 2 runs (64 to 71 atoms): 25 to 32 s each on 16 vCPUs (AMD EPYC).", "rev-vdW-DF2 force constants of an adsorbate by finite differences in the DFT code, 2 runs (71 atoms): 186 to 298 s each on 16 vCPUs (AMD EPYC, Intel Xeon)."]}